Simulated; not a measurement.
{"subject": "Diffusion of one Au adatom at a close-packed step of Al(100)", "series": ["Adatoms at a close-packed step of Al(100), in which the adatom changes", "Au adatoms at a close-packed step of metals' fcc (100) faces, in which the substrate's metal changes"], "substrate": "The cell has Al₈₀ and one adatom, in 11.28 × 12.93 Å at 84°, and is 23.8 Å high. It was cut from the fcc crystal (a = 3.990 Å in r²SCAN+rVV10), with close-packed rows along x, and its lowest 40 atoms are held. The slab is the vicinal (9 1 1) face, whose straight steps have no kinks and lie only four or five rows apart. The clean slab was relaxed in each semilocal method, also from one random shake, which found nothing lower by over 0.02 eV. No other reconstruction was tried, whatever the real face does.", "method": {"r²SCAN+rVV10": "Plane-wave PAW in the DFT code, with a cutoff of 450 eV (the middle of a smooth one), 3 × 3 k-points centred on Γ, Gaussian smearing of 0.15 eV extrapolated to zero, and a dipole correction. Sites and saddles were run without spin, unless a test of each found a lower magnetic state. Each site and saddle is converged to 0.03 eV/Å on DFT's own forces, and each saddle's DFT curvature along its path is negative or nearly zero, unless a doubt says otherwise. Forces had an SCF tolerance of 1e-6 eV an atom, which is looser than the default. Each energy had the default, and the program's search for lower electronic states.", "PBEsol": "Converged in the same way at its own lattice constant (+0.6%), with a cutoff of 420 eV. Its points began at r²SCAN+rVV10's, and it had no search of its own for other sites or paths.", "RPBE": "Converged in the same way at its own lattice constant (+1.9%), with a cutoff of 420 eV. Its points began at r²SCAN+rVV10's, and it had no search of its own for other sites or paths.", "search": "The learned potential PET-MAD-S v1.6.0, corrected to this case's 47 r²SCAN+rVV10 points, proposed the structures. From 20 unlike places it found 4 sites and traced 9 paths between sites, and 1 exchange with one surface atom, of which DFT followed the lowest if it came within about 0.6 eV of the hops. Every energy here is DFT's, but which sites a saddle joins, and the stability of each point in other directions, rest on that corrected potential.", "left_out": "The energies have no zero-point or thermal part, and no spin–orbit coupling. The cell is neutral, and the surface has no defects but those named."}, "known_errors": ["Against 5 measured barriers along steps, r²SCAN+rVV10's median error is 35% (0.27 eV), and against 10 measured Ehrlich–Schwoebel barriers it is 0.15 eV (120% of their mean size), with 0.68 eV the worst. PBEsol's are 39% and 136%, and RPBE's 30% and 98%. Always guessing the median measured value would err by 18% and 0.05 eV (44%), so both miss our marks. It was noticed afterwards that one measured descent probably counts from a trap at the step's brink. Counted so, r²SCAN+rVV10's median error falls to 0.10 eV (85%), which still misses. Real steps have kinks, at which descent can be easier. On flat faces, mostly of metals, r²SCAN+rVV10's barriers have a median error of 26% against 87 measurements, which misses our mark of 20%.", "Against 26 measured adsorption energies of metal atoms, nearly all on metals, r²SCAN+rVV10's median error is 26% (0.53 eV; always guessing the measured median gives 15%), and it binds too strongly in 21. That misses our mark of 10%.", "A harder search from other starts, begun on another potential, was made for 7 random cases of this sort (1 slower one had not ended, and may do worse). It changed none of 27 barriers by over 0.03 eV, and 1 more had a value in only one of the searches. Rearranged structures are only met by chance, and it met one over 0.1 eV below the usual search's lowest in none of those cases.", "In 4 random cases at steps, one more layer with a finer k-mesh and more vacuum changed barriers by a mean of 0.02 eV (4% of their mean size) and at most 0.05 eV, and adsorption energies by a mean of 0.01 eV (1% or less of their mean size) and at most 0.01 eV. It changed one case's Ehrlich–Schwoebel barriers by more, from +0.09 to -0.06 eV by a hop, and from -0.07 to -0.16 by exchange. Wider terraces weren't tried. "], "meanings": "An adsorption energy is from the clean slab and the free atom, and is negative where the atom binds. The terrace's hop runs along the step, between the first and second rows behind the edge's own. A barrier for descending counts from the lowest site at the brink, or from the terrace's if the brink has none. An Ehrlich–Schwoebel barrier is the descent's saddle less that of the terrace's hop. In an exchange the adatom takes the place of an atom of the edge, and pushes it out to the step's foot. Exchange on the terrace and along the foot isn't covered, though on some (100) faces it is the terrace's easier move.", "energies_eV": {"barrier for descending by a hop": {"r²SCAN+rVV10": 0.862, "PBEsol": 0.918, "RPBE": 0.58}, "barrier for descending by exchange": {"r²SCAN+rVV10": 0.601, "PBEsol": 0.514, "RPBE": 0.631}, "energy at the step's foot, from the terrace": {"r²SCAN+rVV10": -0.21}, "adsorption energy at the step's foot": {"r²SCAN+rVV10": -4.468, "PBEsol": -4.529, "RPBE": -3.386}}, "not_found": ["r²SCAN+rVV10 has no barrier for hopping on the terrace, as it didn't converge on a saddle at the top of the path."], "agreement_between_methods": ["The barrier for hopping along the step's foot spans 0.116 eV among these 3 methods, or 22% of their mean size.", "The adsorption energy at the step's foot spans 1.143 eV among these 3 methods, or 28% of their mean size.", "Of descent by a hop and descent by exchange, descent by a hop is lower in RPBE, while descent by exchange is lower in r²SCAN+rVV10 and PBEsol.", "They agree on the sign of each energy that more than one of them gives."], "rates_per_second": {"about": "At 25, 100, 250 and 400 °C, for crossing one copy of that saddle from the site that its barrier counts from, by transition-state theory with no tunnelling or recrossing. Every method takes r²SCAN+rVV10's prefactors, which treat the adatom alone, on a held slab, as a quantum harmonic oscillator. The prefactors haven't been checked against measurements, and an error of 0.1 eV in a barrier changes a rate 49-fold at 25 °C and 5.6-fold at 400 °C.", "hopping along the step's foot": {"prefactor": "2.7e12, 2.7e12, 2.7e12, 2.7e12 (from vibrations of 2.5, 2.5 and 2.8 THz at the site, and 2.0 and 3.3 THz across the saddle)", "r²SCAN+rVV10": "6.1e2, 5.3e4, 8.6e6, 1.4e8", "PBEsol": "1.5e3, 1.1e5, 1.4e7, 2.1e8", "RPBE": "5.6e4, 2.0e6, 1.1e8, 1.1e9", "fastest_over_slowest": "91, 37, 13, 7.4"}, "descending by a hop": {"prefactor": "2.8e12, 2.8e12, 2.8e12, 2.8e12 (from vibrations of 2.7, 2.8 and 2.9 THz at the site, and 2.4 and 3.2 THz across the saddle)", "r²SCAN+rVV10": "7.6e-3, 6.4e0, 1.4e4, 9.9e5", "PBEsol": "8.6e-4, 1.1e0, 4.0e3, 3.8e5", "RPBE": "4.4e2, 4.1e4, 7.3e6, 1.3e8", "fastest_over_slowest": "5.2e5, 3.7e4, 1.8e3, 3.4e2"}, "descending by exchange": {"prefactor": "2.7e12, 2.7e12, 2.7e12, 2.7e12 (assumed to be that for hopping along the step's foot, so these rates may be tenfold off or more)", "r²SCAN+rVV10": "1.9e2, 2.1e4, 4.4e6, 8.6e7", "PBEsol": "5.6e3, 3.1e5, 3.0e7, 3.9e8", "RPBE": "5.9e1, 8.2e3, 2.3e6, 5.1e7", "fastest_over_slowest": "95, 38, 13, 7.5"}}, "sites_and_saddles_in_r²SCAN+rVV10": {"terrace site": {"nearest_neighbours_A": "4 Al at 2.50", "distance_beyond_the_edge's_row_A": -4.13, "height_over_the_edge's_row_A": 1.28, "most_displaced_atom_of_the_slab": "Al, by 0.23 Å", "adatom's_Hirshfeld_moment_muB": 0.0, "change_in_the_work_function_eV": 0.03, "atoms_around_the_adatom_A": "Au 0.00 0.00 0.00; Al -1.54 -1.33 -1.44; Al 1.54 -1.33 -1.44; Al -1.56 1.71 -0.95; Al 1.56 1.71 -0.95; Al 0.01 0.51 -3.19"}, "site at the brink": {"energy_over_the_terrace_site_eV": 0.028, "nearest_neighbours_A": "3 Al at 2.49, 1 Al at 2.50", "distance_beyond_the_edge's_row_A": -1.31, "height_over_the_edge's_row_A": 1.25, "most_displaced_atom_of_the_slab": "Al, by 0.23 Å", "adatom's_Hirshfeld_moment_muB": 0.0, "change_in_the_work_function_eV": 0.03, "atoms_around_the_adatom_A": "Au 0.00 0.00 0.00; Al 1.58 1.64 -1.00; Al -1.58 1.64 -1.01; Al 1.56 -1.37 -1.38; Al -1.56 -1.38 -1.38; Al 0.00 0.48 -3.17"}, "saddle of the descent by a hop": {"energy_over_the_terrace_site_eV": 0.89, "nearest_neighbours_A": "2 Al at 2.42", "distance_beyond_the_edge's_row_A": 0.56, "height_over_the_edge's_row_A": 1.76, "most_displaced_atom_of_the_slab": "Al, by 0.18 Å", "adatom's_Hirshfeld_moment_muB": 0.0, "change_in_the_work_function_eV": -0.09, "adatom's_rough_share_of_the_motion_along_the_path": 0.98, "atoms_around_the_adatom_A": "Au 0.00 0.00 0.00; Al -1.58 -0.25 -1.81; Al 1.59 -0.25 -1.81; Al 0.00 1.52 -3.42; Al 1.42 -3.01 -2.22; Al -1.42 -3.01 -2.22; Al 0.00 -1.26 -3.96"}, "saddle of the descent by exchange": {"energy_over_the_terrace_site_eV": 0.63, "nearest_neighbours_A": "1 Al at 2.51, 2 Al at 2.55, 1 Al at 2.58, 1 Al at 2.81, 1 Al at 2.99", "distance_beyond_the_edge's_row_A": -0.42, "height_over_the_edge's_row_A": 0.13, "most_displaced_atom_of_the_slab": "Al, by 1.91 Å, with its neighbours 1 Au at 2.55, 1 Al at 2.61, 1 Al at 2.72 Å", "adatom's_Hirshfeld_moment_muB": 0.0, "change_in_the_work_function_eV": 0.02, "adatom's_rough_share_of_the_motion_along_the_path": 0.36, "atoms_around_the_adatom_A": "Au 0.00 0.00 0.00; Al 2.46 0.48 0.00; Al -1.32 2.11 0.53; Al 0.82 -0.58 -2.34; Al -0.75 -2.44 -0.37; Al 0.69 2.22 -1.58; Al -2.02 -0.53 -2.14; Al 2.12 -2.26 -0.45; Al -3.49 0.57 -0.03; Al -2.21 2.28 -1.92"}, "site at the step's foot": {"energy_over_the_terrace_site_eV": -0.21, "nearest_neighbours_A": "1 Al at 2.51, 1 Al at 2.52, 2 Al at 2.58, 1 Al at 2.72", "distance_beyond_the_edge's_row_A": 2.81, "height_over_the_edge's_row_A": -0.55, "most_displaced_atom_of_the_slab": "Al, by 0.21 Å", "adatom's_Hirshfeld_moment_muB": 0.0, "change_in_the_work_function_eV": 0.01, "atoms_around_the_adatom_A": "Au 0.00 0.00 0.00; Al 1.56 -1.12 -1.62; Al -1.57 -1.11 -1.62; Al -1.49 1.81 -1.08; Al 1.47 1.83 -1.08; Al 0.00 -2.72 0.16; Al -0.01 0.68 -3.37; Al -2.86 -2.87 0.11; Al 2.85 -2.88 0.11"}, "saddle along the step's foot": {"energy_over_the_terrace_site_eV": 0.36, "nearest_neighbours_A": "1 Al at 2.41, 1 Al at 2.62, 1 Al at 2.63, 1 Al at 2.68", "distance_beyond_the_edge's_row_A": 2.31, "height_over_the_edge's_row_A": 0.01, "most_displaced_atom_of_the_slab": "Al, by 0.38 Å", "adatom's_Hirshfeld_moment_muB": 0.0, "change_in_the_work_function_eV": 0.02, "adatom's_rough_share_of_the_motion_along_the_path": 0.68, "atoms_around_the_adatom_A": "Au 0.00 0.00 0.00; Al -0.03 -0.54 -2.35; Al 1.43 -2.17 -0.32; Al -1.45 -2.17 -0.34; Al -0.02 2.25 -1.46; Al 2.84 -0.44 -2.02; Al -2.89 -0.44 -2.02; Al 2.82 2.35 -1.62; Al -2.86 2.34 -1.63; Al -0.02 -3.27 -2.54"}}, "clean_surface": {"work_function_eV": {"r²SCAN+rVV10": 4.39, "PBEsol": 4.31, "RPBE": 4.2}}, "free_atom": {"moment_muB": {"r²SCAN+rVV10": 1.0, "PBEsol": 1.0, "RPBE": 1.0}}, "run_times": ["r²SCAN+rVV10 relaxation of a bulk metal in the DFT code (1 atoms): 7 s on 8 vCPUs (AMD EPYC).", "r²SCAN+rVV10 relaxation of a clean slab (80 atoms): 227 s on 16 vCPUs (Intel Xeon 6975P-C).", "search for sites and paths on the learned potential PET-MAD-S v1.6.0 (81 atoms): 471 s on 8 vCPUs (AMD EPYC).", "r²SCAN+rVV10 single points that steer the search in the DFT code, 6 runs (81 atoms): 11 to 14 s each on one H100.", "search for sites and paths on the learned potential PET-MAD-S v1.6.0, corrected to the DFT points so far, 8 runs (81 atoms): 293 to 949 s each on 8 vCPUs (AMD EPYC, Intel Xeon).", "r²SCAN+rVV10 points that settle a minimum, and its search for lower states, in the DFT code, 3 runs (81 atoms): 23 to 34 s each on one H100.", "r²SCAN+rVV10 points that settle a saddle, and its search for lower states, in the DFT code, 8 runs (81 atoms): 25 to 66 s each on one H100.", "r²SCAN+rVV10 single point of a clean slab, with the search for lower states, in the DFT code (80 atoms): 194 s on 16 vCPUs (Intel Xeon).", "r²SCAN+rVV10 states of a free atom in the DFT code (1 atoms): 21 s on 8 vCPUs (AMD EPYC).", "r²SCAN+rVV10 single points for the adatom's vibrations in the DFT code, 6 runs (81 atoms): 18 to 33 s each on one H100.", "PBEsol relaxation of a bulk metal in the DFT code (1 atoms): 5 s on 8 vCPUs (AMD EPYC).", "PBEsol relaxation of a clean slab, 2 runs (80 atoms): 22 to 77 s each on 16 vCPUs (Intel Xeon).", "PBEsol single point of a clean slab, with the search for lower states, in the DFT code (80 atoms): 128 s on 16 vCPUs (Intel Xeon).", "PBEsol states of a free atom in the DFT code (1 atoms): 10 s on 8 vCPUs (AMD EPYC).", "PBEsol points that settle a minimum, and its search for lower states, in the DFT code, 3 runs (81 atoms): 22 to 48 s each on one H100.", "PBEsol points that settle a saddle, and its search for lower states, in the DFT code, 4 runs (81 atoms): 26 to 34 s each on one H100.", "RPBE relaxation of a bulk metal in the DFT code (1 atoms): 6 s on 8 vCPUs (AMD EPYC).", "RPBE relaxation of a clean slab, 2 runs (80 atoms): 27 to 114 s each on 16 vCPUs (Intel Xeon, Intel Xeon 6975P-C).", "RPBE single point of a clean slab, with the search for lower states, in the DFT code (80 atoms): 258 s on 16 vCPUs (AMD EPYC 9755).", "RPBE states of a free atom in the DFT code (1 atoms): 9 s on 8 vCPUs (AMD EPYC).", "RPBE points that settle a minimum, and its search for lower states, in the DFT code, 3 runs (81 atoms): 20 to 25 s each on one H100.", "RPBE points that settle a saddle, and its search for lower states, in the DFT code, 4 runs (81 atoms): 22 to 51 s each on one H100."]}